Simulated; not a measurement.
{"formula": "Fr3Mn2Br7", "space_group": "I4/mmm", "property": "relaxed structure and formation energy", "method": {"name": "r²SCAN+U+rVV10 (U = 1.7 eV on Mn)", "program": "dft", "known_error": "On oxides and halides with a U in our tests, it missed measured formation enthalpies by 0.03 eV per atom and volumes by 2% on average."}, "notes": ["DFT took every step of the relaxation. No distortion of lower symmetry was looked for, except any that an order of spins or orbitals brings, so the crystal may be unstable against one.", "The values with spin–orbit coupling rest on a further run, with no atom moved and the spins started along c. All the others leave it out.", "The hull is built from a list of measured and predicted phases of these elements, in the same method. Most of those were relaxed by a learned potential and then loosely by DFT, which in a few left the potential's cell as it was.", "The energies of the metals with a U, and of O₂, F₂ and Cl₂, each have a shift that is fitted to measured formation enthalpies.", "A label such as Fr1 counts that element's sites, in the structure's order.", "The formation energy is relative to bcc Fr (a calculated form, as the solid has never been made), Mn's fitted energy and solid Br₂.", "Our list of phases has no other structure of this formula, so none was compared.", "Nearly all the compounds of Fr from which the hull is built are copies of like elements' compounds, so a missing competing phase is likelier than usual.", "Francium has no stable isotope, so this crystal is radioactive.", "Its gap is called direct or indirect in the zone of the magnetic cell, which is twice as large as the crystal's primitive cell and folds its bands.", "In our tests on five chlorides and bromides, the gap in r²SCAN with a U was up to 1.5 eV too narrow.", "r²SCAN+U+rVV10 can choose the wrong magnetic order, or give one to a crystal that really has none."], "structure": {"cell": {"a": 5.416, "c": 28.602}, "sites": [["Fr", "2a", 0, 0, 0], ["Fr", "4e", 0, 0, 0.1826], ["Mn", "4e", 0, 0, 0.4042], ["Br", "2b", 0, 0, 0.5], ["Br", "4e", 0, 0, 0.3113], ["Br", "8g", 0, 0.5, 0.0932]], "relaxed_in": "r²SCAN+U+rVV10 (U = 1.7 eV on Mn)", "before_relaxation": {"source": "a guess, made by putting other elements into another crystal's structure, with its cell estimated from like compounds, by learned potentials and a fit to DFT's volumes", "space_group": "I4/mmm", "cell": {"a": 5.483, "c": 28.804}, "sites": [["Fr", "2a", 0, 0, 0], ["Fr", "4e", 0, 0, 0.1812], ["Mn", "4e", 0, 0, 0.4041], ["Br", "2b", 0, 0, 0.5], ["Br", "4e", 0, 0, 0.3108], ["Br", "8g", 0, 0.5, 0.0931]]}}, "values": {"formation_energy_eV_per_atom": -1.664, "energy_above_hull_meV_per_atom": 20, "band_gap_eV": 3.75, "gap_is_direct": false, "least_direct_gap_eV": 3.93, "density_g_per_cm3": 5.3, "volume_Å3_per_atom": 34.96, "magnetic_order": "antiferromagnetic", "kind_of_order_is_decided_in_this_method": true, "net_moment_μB_per_formula_unit": 0.0, "formation_energy_with_spin_orbit_eV_per_atom": -1.661, "band_gap_with_spin_orbit_eV": 3.68, "dimensions_of_bonding": 3, "is_polar": false, "nearest_neighbours_Å": {"Mn–Br": 2.66, "Fr–Br": 3.68}, "neighbours": {"Fr1": "12 Br (8 at 3.80 and 4 at 3.83 Å) [FrBr₁₂ cuboctahedron]", "Fr2": "9 Br (1 at 3.68, 4 at 3.72 and 4 at 3.83 Å)", "Mn": "6 Br (1 at 2.66, 4 at 2.71 and 1 at 2.74 Å) [MnBr₆ octahedron]", "Br1": "2 Mn at 2.74 Å (180° apart) and 4 Fr at 3.83 Å", "Br2": "1 Mn at 2.66 Å and 5 Fr (1 at 3.68 and 4 at 3.83 Å)", "Br3": "2 Mn at 2.71 Å (177° apart) and 4 Fr (2 at 3.72 and 2 at 3.80 Å)"}, "lowest_mixture_of_other_formulas": [{"formula": "FrMnBr3", "space_group": "P6_3/mmc", "share_of_atoms": 0.833, "formation_energy_eV_per_atom": -1.622, "structure_is_by_analogy": true}, {"formula": "FrBr", "space_group": "Pm-3m", "share_of_atoms": 0.167, "formation_energy_eV_per_atom": -1.992, "structure_is_by_analogy": true}], "energy_above_that_mixture_meV_per_atom": 20}, "notes_on_the_results": {"notes": ["Through its 6 Br, Mn shares corners with 5 Mn (Mn–Br–Mn 177 to 180°). That count leaves out Fr.", "The relaxed crystal is itself among the listed phases, one built by analogy with a form of Cs₃Mn₂Br₇.", "Occupations of the d shells' natural orbitals, out of 1 for each spin, with U = 1.7 eV on Mn: Mn, majority 1.00 × 3, 0.99 × 2 and minority 0.10, 0.09, 0.03 × 3."]}, "run_times": {"relaxation_and_ground_state": ["r²SCAN+U+rVV10 single point, 6 runs (12 atoms, spin-polarised): from 46 s (25 k-points, light settings) to 97 s (25 k-points) on 4 vCPUs (Intel Xeon), summing to 6.5 min.", "r²SCAN+U+rVV10 single point, 9 runs (spin-polarised): from 24 s (12 atoms, 128 k-points) to 78 s (24 atoms, 64 k-points) on 16 vCPUs, summing to 6.3 min.", "r²SCAN+U+rVV10 relaxation (12 atoms, 25 k-points, spin-polarised, 6 steps): 64 s on 16 vCPUs (AMD EPYC).", "r²SCAN+U+rVV10 single point with band energies, 3 runs (24 atoms, spin-polarised): from 27 s (15 k-points, bands at 10 k-points) to 74 s (64 k-points, bands at 28 k-points) on 16 vCPUs (AMD EPYC), summing to 2.4 min.", "r²SCAN+U+rVV10+SOC single point with band energies (24 atoms, 15 k-points, bands at 10 k-points): 5.4 min on 16 vCPUs (AMD EPYC).", "Together these used 4.5 vCPU-hours."]}}